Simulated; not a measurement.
{"material": "amorphous Si₆₄N₂₆C₁₀ at 2.445 g/cm³", "family": "covalent amorphous films", "design": {"base": "Si", "second": "N", "second_percent": 26, "third": "C", "third_percent": 10, "fourth": null, "fourth_percent": 0, "packing": 93}, "nominal_atomic_percent": {"C": 10.0, "N": 26.0, "Si": 64.0}, "method": "One cell of this glass, which learned potentials quenched from the melt and DFT then relaxed. One cell's values scatter about the glass's. Springs hindered gas molecules from forming while it was hot, and where there is Si they also hinder any O from bonding to C or H. The density is an input. So fast a quench leaves far more dangling bonds than a real film has, and the composition may really crystallise or unmix. VASP then calculated the cells in r²SCAN+rVV10 at one k-point, without spin. A cell counts as relaxed if no force is over 0.15 eV/Å. A learned potential proposes how the ions follow a strain or a field, and directions in which it slides are pinned. That can leave one cell's modulus a fifth too high. The moduli are Voigt's averages, an upper bound. Neighbours are counted within 0.4 Å of the sum of their covalent radii but not across four-membered rings, and their means are over the atoms other than hydrogen. The mean bond length averages each kind of bond's median, and leaves out bonds to hydrogen. The formation energy is from the elements' crystals and molecules, whose runs had their own cutoff and k-meshes, with no correction. The electrons' responses are plain r²SCAN's. The spectrum is of independent electrons on a finer mesh, with the empty bands raised by HSE06's shift. The index is at 633 nm, from ε∞ in a finite field, with that spectrum's dispersion. A defect's absorption can pull a cell's index below √ε∞.", "check_against_measurements": {"summary": "Against measurements on deposited films, at their measured densities, this method's mean error, and its root-mean-square error in a change, were: Young's modulus 15% high and 31% (9 cases, and 4 with no value); index 31% high and 76% (10 cases, and 7 with no value); dielectric constant κ 4% low and 23% (13 cases, and 1 with no value). Over amorphous materials of all sorts, they were 1% high and 2% for 50 bond lengths, and 1% high and 13% for 53 coordination numbers. The index did no better than predicting no change. No formation energy or thermal conductivity was compared.", "properties": {"Young's modulus": {"bar": "missed, with an error in a change of 31%, against a bar of 22% and 143% for predicting no change", "least_change_taken_as_resolved": "37%"}, "dielectric constant κ": {"bar": "missed, with an error in a change of 23%, against a bar of 15% and 40% for predicting no change", "least_change_taken_as_resolved": "27%"}, "mean bond length": {"bar": "missed, with an error in a change of 2.7% among films, against a bar of 2% and 22% for predicting no change", "least_change_taken_as_resolved": "4%"}, "mean coordination number": {"bar": "missed, with an error in a change of 13% (15% among films), against a bar of 10% and 69% for predicting no change", "least_change_taken_as_resolved": "17%"}}, "failed": {"refractive index": "an error in a change of 76%, against a bar of 3.5% and 18% for predicting no change"}}, "atoms_in_the_cell": {"C": 10, "N": 26, "Si": 64}, "density_g_per_cm3": 2.445, "youngs_modulus_gpa": 137.336, "mean_coordination": 3.62, "mean_bond_length_angstrom": 2.019, "formation_energy_ev_per_atom": -0.224, "pressure_gpa": -4.235, "static_dielectric_constant": 18.088, "refractive_index": 3.105, "bulk_modulus_gpa": 55.27, "shear_modulus_gpa": 63.238, "electronic_dielectric_constant": 10.96, "hse06_gap_between_levels_at_gamma_ev": 0.646, "failures": [], "structure_from_the_learned_potential": {"cubic_cell_side_angstrom": 11.572, "positions_angstrom": {"C": [[10.752, 10.456, 8.106], [7.398, 5.48, 1.612], [7.871, 0.932, 4.238], [11.286, 8.865, 0.613], [4.812, 0.758, 4.266], [0.868, 11.362, 10.954], [0.509, 1.784, 6.995], [3.787, 10.84, 6.657], [6.324, 0.223, 1.785], [5.864, 3.164, 2.845]], "N": [[2.742, 3.431, 2.694], [9.325, 1.302, 6.716], [10.878, 1.111, 3.943], [9.415, 10.811, 2.213], [8.652, 8.146, 1.562], [5.897, 7.844, 1.618], [5.354, 6.139, 10.978], [4.195, 5.602, 1.808], [5.843, 9.368, 7.917], [7.172, 9.705, 3.446], [6.664, 0.35, 6.896], [8.489, 10.119, 6.009], [10.879, 1.374, 1.208], [11.493, 4.506, 2.57], [1.952, 0.458, 4.62], [2.032, 5.871, 3.596], [3.415, 10.25, 2.811], [10.35, 6.094, 0.417], [10.283, 1.099, 9.43], [1.344, 6.282, 0.794], [9.359, 10.415, 10.994], [0.766, 10.881, 2.344], [8.842, 2.865, 2.389], [6.374, 2.978, 5.757], [1.008, 3.296, 4.866], [4.008, 1.323, 1.242]], "Si": [[10.869, 0.174, 2.496], [2.269, 4.179, 9.241], [6.978, 9.44, 5.168], [4.656, 5.855, 4.943], [5.728, 2.002, 1.421], [11.009, 7.036, 4.985], [9.011, 6.41, 1.512], [3.896, 2.241, 7.078], [7.417, 2.978, 9.137], [7.525, 4.091, 2.751], [3.507, 0.596, 5.477], [7.249, 8.163, 2.647], [10.637, 0.795, 7.727], [6.169, 1.916, 4.293], [9.368, 2.051, 3.936], [2.846, 10.075, 8.01], [4.752, 4.79, 10.02], [10.695, 11.057, 10.022], [7.797, 11.207, 2.865], [9.907, 7.166, 7.054], [5.571, 10.556, 6.649], [0.716, 1.505, 0.194], [7.265, 9.035, 8.886], [2.554, 2.132, 1.636], [1.873, 10.574, 3.658], [9.536, 2.987, 6.023], [4.331, 4.36, 3.02], [6.056, 10.989, 0.123], [7.756, 4.215, 5.278], [2.334, 0.103, 9.751], [9.644, 9.497, 0.98], [6.744, 7.15, 4.858], [0.036, 7.267, 11.537], [0.36, 3.584, 10.66], [10.213, 5.477, 3.429], [7.825, 10.845, 10.242], [2.626, 6.554, 1.991], [5.695, 2.725, 10.751], [9.618, 2.473, 0.915], [6.223, 1.927, 7.361], [2.362, 6.592, 5.211], [5.07, 4.139, 6.437], [8.153, 0.254, 5.999], [3.067, 9.005, 1.531], [5.58, 7.66, 10.16], [0.69, 1.56, 5.003], [1.972, 1.966, 8.28], [5.137, 8.909, 0.468], [4.46, 8.357, 8.278], [6.329, 4.951, 8.22], [0.66, 9.268, 7.577], [1.042, 10.02, 0.8], [4.666, 11.476, 2.756], [4.272, 0.819, 10.994], [0.149, 7.155, 8.687], [9.699, 2.633, 10.045], [1.355, 5.501, 7.397], [1.167, 8.692, 5.225], [0.189, 3.63, 6.416], [5.731, 6.173, 1.135], [9.241, 9.393, 7.418], [1.376, 4.263, 3.485], [0.085, 5.039, 0.933], [7.784, 6.114, 6.697]]}}, "structure_relaxed_by_dft": {"cubic_cell_side_angstrom": 11.572, "positions_angstrom": {"C": [[10.741, 10.439, 8.056], [7.359, 5.472, 1.678], [7.887, 0.983, 4.233], [11.295, 8.91, 0.812], [4.94, 0.598, 4.342], [0.885, 11.349, 10.95], [0.527, 1.734, 6.971], [3.761, 10.82, 6.656], [6.301, 0.24, 1.76], [5.823, 3.115, 2.839]], "N": [[2.735, 3.397, 2.693], [9.33, 1.308, 6.698], [10.917, 1.092, 3.962], [9.39, 10.803, 2.286], [8.598, 8.185, 1.646], [5.852, 7.837, 1.544], [5.329, 6.081, 11.002], [4.173, 5.573, 1.82], [5.82, 9.53, 8.089], [6.815, 9.865, 3.415], [6.687, 0.392, 6.933], [8.441, 10.142, 5.909], [10.84, 1.307, 1.215], [11.5, 4.453, 2.596], [2.033, 0.461, 4.578], [2.033, 5.846, 3.616], [3.548, 10.133, 2.827], [10.324, 6.106, 0.61], [10.3, 1.079, 9.407], [1.312, 6.246, 0.866], [9.428, 10.399, 11.037], [0.845, 10.912, 2.366], [8.84, 2.844, 2.374], [6.357, 2.998, 5.754], [1.062, 3.254, 4.88], [3.98, 1.56, 0.941]], "Si": [[10.901, 0.144, 2.536], [2.195, 4.171, 9.178], [6.887, 9.482, 5.218], [4.67, 5.824, 4.909], [5.663, 1.975, 1.388], [10.924, 7.289, 4.727], [8.939, 6.421, 1.654], [3.896, 2.271, 7.031], [7.448, 3.088, 9.078], [7.491, 4.044, 2.776], [3.565, 0.587, 5.469], [7.123, 8.224, 2.627], [10.642, 0.764, 7.697], [6.161, 1.896, 4.291], [9.419, 2.063, 3.935], [2.751, 10.16, 8.007], [4.73, 4.751, 10.02], [10.721, 11.034, 9.999], [7.786, 11.301, 2.849], [9.856, 7.24, 6.822], [5.549, 10.624, 6.713], [0.671, 1.486, 0.203], [7.343, 9.183, 8.919], [2.555, 2.126, 1.58], [1.988, 10.555, 3.651], [9.56, 2.987, 6.018], [4.323, 4.302, 3.011], [6.043, 10.952, 0.115], [7.77, 4.153, 5.259], [2.341, 0.132, 9.737], [9.611, 9.522, 1.024], [6.672, 7.221, 4.8], [11.569, 7.289, 0.357], [0.292, 3.571, 10.637], [10.263, 5.424, 3.538], [7.885, 10.963, 10.317], [2.637, 6.527, 2.028], [5.783, 2.711, 10.678], [9.497, 2.306, 0.895], [6.23, 1.97, 7.358], [2.416, 6.568, 5.221], [5.083, 4.188, 6.467], [8.137, 0.289, 5.976], [3.104, 8.953, 1.514], [5.773, 7.478, 10.053], [0.749, 1.52, 5.001], [1.988, 1.96, 8.237], [5.108, 8.866, 0.328], [4.443, 8.658, 8.62], [6.384, 5.083, 8.212], [0.64, 9.244, 7.511], [1.099, 10.053, 0.823], [5.09, 11.0, 3.045], [4.324, 0.843, 10.872], [0.013, 7.126, 8.488], [9.675, 2.578, 10.056], [1.303, 5.5, 7.319], [1.254, 8.705, 5.184], [0.201, 3.58, 6.4], [5.708, 6.142, 1.15], [9.189, 9.405, 7.35], [1.391, 4.224, 3.504], [0.055, 4.959, 0.959], [7.779, 6.113, 6.524]]}}, "run_times": ["melt and quenches on learned NEPs in LAMMPS, and an anneal on PET-MAD-S 1.6, 6 runs (100 atoms): 2,450 to 4,058 s each on 4 vCPUs (AMD EPYC, Intel Xeon).", "r²SCAN+rVV10 relaxation in VASP, 6 runs (100 atoms): 346 to 991 s each on 16 vCPUs (AMD EPYC, Intel Xeon).", "r²SCAN response to a field in VASP, 4 runs (100 atoms): 956 to 2,483 s each on 16 vCPUs (AMD EPYC, Intel Xeon).", "r²SCAN+rVV10 force constants in VASP, 4 runs (100 atoms): 343 to 938 s each on 16 vCPUs (AMD EPYC).", "r²SCAN+rVV10 elastic constants in VASP, 6 runs (100 atoms): 657 to 1,493 s each on 16 vCPUs (AMD EPYC, Intel Xeon).", "HSE06 levels in VASP, 4 runs (100 atoms): 115 to 137 s each on 16 vCPUs (AMD EPYC).", "r²SCAN optical spectrum in VASP, 4 runs (100 atoms): 466 to 658 s each on 16 vCPUs (AMD EPYC)."]}